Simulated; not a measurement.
{"formula": "Fe5V(PO4)6", "space_group": "P1", "property": "effective masses", "method": {"name": "r²SCAN+U without spin–orbit coupling or phonons, as the bare bands' conductivity masses, averaged over each edge's carriers at 300 K", "program": "The DFT code and BoltzTraP2 26.3.1"}, "notes": ["A carrier's mass is the harmonic mean over directions.", "The distance to the next band is the least at one k-point, among the states within 0.1 eV of the edge.", "A density-of-states mass is that of one band with both spins which would hold as many carriers.", "The moments are held in their order, which a real crystal may have lost at 300 K. Another order, even of nearly the same energy, can halve or double a heavy mass.", "Values are capped at 50 mₑ. A heavier mass is only rough, and the interpolation's noise can make it far too light.", "These masses can depend strongly on the U, and with the same U two codes differed by a quarter in one of our tests. Real carriers in such a crystal may hop as small polarons, which are left out.", "Coordinates of k are in the reciprocal axes of the conventional cell.", "The remaining notes are on the crystal's structure and ground state.", "In our tests on oxides, the gap in r²SCAN with a U missed measured ones by 0.5 eV on average, and was about as often too wide as too narrow.", "r²SCAN+U can choose the wrong magnetic order, or give one to a crystal that really has none.", "With a U, an order of the d orbitals can distort a crystal far more than it really does."], "caution": "Some of these results are doubtful; see the notes after them.", "values": {"electron_mass_mₑ": "over 50", "electron_masses_by_direction_mₑ": {"at 7° from [111]": "over 50", "at 17° from [1−10]": "over 50", "at 15° from [10−1]": "over 50"}, "electron_density_of_states_mass_mₑ": 26, "effective_density_of_conduction_states_at_300_K_per_cm3": 3.3e+21, "conduction_bottom_at": "Γ", "distance_to_the_next_conduction_band_of_its_spin_eV": 0.0, "distance_to_the_conduction_bottom_of_the_other_spin_eV": 0.21, "hole_mass_mₑ": "over 50", "hole_masses_by_direction_mₑ": {"at 5° from [110]": "over 50", "at 5° from [1−10]": "over 50", "at 3° from the normal to the ab plane": "over 50"}, "hole_density_of_states_mass_mₑ": 15, "effective_density_of_valence_states_at_300_K_per_cm3": 1.4e+21, "valence_top_at": "zone-boundary point k = (0, 0, 0.5)", "distance_to_the_next_valence_band_of_its_spin_eV": 1.09, "distance_to_the_valence_top_of_the_other_spin_eV": 0.41}, "structure": {"cell": {"a": 8.368, "b": 8.393, "c": 8.41, "alpha": 61.24, "beta": 61.39, "gamma": 61.41}, "sites": [["Fe", "1a", 0, 0, 0], ["Fe", "1a", 0.1406, 0.142, 0.1437], ["Fe", "1a", 0.4956, 0.4962, 0.4966], ["Fe", "1a", 0.6413, 0.6418, 0.6428], ["Fe", "1a", 0.7884, 0.7899, 0.7911], ["V", "1a", 0.2842, 0.286, 0.2869], ["P", "1a", 0.0948, 0.3949, 0.6845], ["P", "1a", 0.1905, 0.8942, 0.6007], ["P", "1a", 0.3947, 0.6838, 0.0953], ["P", "1a", 0.5977, 0.1908, 0.8958], ["P", "1a", 0.684, 0.0962, 0.3957], ["P", "1a", 0.8932, 0.6005, 0.1933], ["O", "1a", 0.0317, 0.8301, 0.6352], ["O", "1a", 0.0498, 0.3987, 0.216], ["O", "1a", 0.0814, 0.2384, 0.8811], ["O", "1a", 0.1443, 0.3228, 0.524], ["O", "1a", 0.1484, 0.9629, 0.7563], ["O", "1a", 0.2115, 0.053, 0.4006], ["O", "1a", 0.2405, 0.882, 0.0793], ["O", "1a", 0.2461, 0.4731, 0.6399], ["O", "1a", 0.3214, 0.5239, 0.1431], ["O", "1a", 0.3903, 0.7334, 0.5876], ["O", "1a", 0.3958, 0.2116, 0.0533], ["O", "1a", 0.472, 0.6372, 0.2475], ["O", "1a", 0.524, 0.1458, 0.3218], ["O", "1a", 0.5537, 0.6897, 0.8958], ["O", "1a", 0.5854, 0.3906, 0.735], ["O", "1a", 0.633, 0.0329, 0.8311], ["O", "1a", 0.6387, 0.2469, 0.4738], ["O", "1a", 0.6901, 0.8956, 0.5533], ["O", "1a", 0.7315, 0.5872, 0.3923], ["O", "1a", 0.7529, 0.1481, 0.9667], ["O", "1a", 0.8295, 0.6373, 0.034], ["O", "1a", 0.8825, 0.0831, 0.2405], ["O", "1a", 0.8943, 0.5527, 0.691], ["O", "1a", 0.9632, 0.7551, 0.1535]], "relaxed_in": "r²SCAN+U (U = 2.5 eV on Fe and 1 eV on V)", "starting_structure": "a calculated one from the Materials Project"}, "ground_state": {"method": "r²SCAN+U", "program": "dft", "energy_above_hull_meV_per_atom": 26, "magnetic_order": "ferrimagnetic"}, "notes_on_the_results": {"notes": ["The conduction band comes within 0.02 eV of its bottom at the zone-boundary point k = (0, 0, 0.5) too.", "Electrons, whose edge lies at Γ: 190 mₑ at 7° from [111], 350 at 17° from [1−10] and 390 at 15° from [10−1], with a harmonic mean of 280. Their band comes within 0.02 eV of that edge at the zone-boundary point k = (0, 0, 0.5), where the gap counts as direct. Their density-of-states mass, that of one band with both spins which would hold as many carriers as all their valleys do, is 25.8 mₑ. Two bands of one spin meet at the edge, to within 5 meV. The other spin's edge lies about 0.21 eV higher.", "Holes, whose edge lies at the zone-boundary point k = (0, 0, 0.5): 170 mₑ at 5° from [110], 390 at 5° from [1−10] and 1100 at 3° from the normal to the ab plane, with a harmonic mean of 320. Their density-of-states mass, that of one band with both spins which would hold as many carriers as all their valleys do, is 14.9 mₑ. At the edge's own wavevector, the next band of its spin lies 1.22 eV lower. Among the states within 0.1 eV of the edge, that vertical distance falls to about 1.09 eV. The other spin's edge lies about 0.41 eV lower.", "A check of the slopes at some points suggests that the interpolation makes the electrons about 8% too heavy.", "The remaining notes are on the crystal's structure and ground state.", "The crystal's structure is within 0.1 Å of space group R3.", "The crystal's relaxation began in space group R3 with 36 atoms in the primitive cell, and didn't keep that symmetry."], "on_the_method": {"known_error": "We have no test on magnets or on bands as narrow as its electrons' and holes', whose masses depend strongly on the functional and the U, and whose real carriers often hop as small polarons."}}, "run_times": {"this_property": ["r²SCAN+U single point with band energies, 5 runs (36 atoms, 5×5×5 k-mesh, spin-polarised): from 1.7 min (bands at 1 k-point) to 7.1 min (bands at 320 k-points) on 16 vCPUs (AMD EPYC), summing to 20 min.", "BoltzTraP2, band interpolation and Boltzmann transport (36 atoms, 7 bands, 63 irreducible k-points): 4 s on 4 vCPUs (AMD EPYC).", "Together these used 5.3 vCPU-hours."]}}